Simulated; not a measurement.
{"formula": "Hf2MoO6", "space_group": "P-1", "property": "electric field gradients and quadrupole couplings", "method": {"name": "r²SCAN+U (U = 2.7 eV on Mo)", "program": "dft", "known_error": "In our tests on 74 crystals, none a known magnet or with a U, 83 quadrupole couplings lay typically 10% from the measured ones, but small ones can be far off, and in four salts with nearly degenerate d orbitals Fe's Mössbauer splittings were mostly 1.6 to 3 times too large."}, "notes": ["The gradients are for atoms at rest. Vzz is the tensor's principal value of largest size. A coupling is the size of eQVzz/h, for the isotope's tabulated quadrupole moment Q (Stone, IAEA, INDC(NDS)-0833, 2021). A site's number counts its element's sites in the structure's order.", "Spin–orbit coupling is left out, which can move the gradients at and beside Hf. In our tests it moved some heavy elements' by next to nothing, and Bi's in Bi₂Se₃ by over half.", "The gradients are those of the magnetic state, whose order, uneven filling of the orbitals or slight distortion can give a site a gradient or an asymmetry that the structure's symmetry forbids. Where it makes a site's atoms differ, the largest is given. An NQR line leaves out the hyperfine field of that order, which would split it.", "The remaining notes are on the crystal's structure and ground state.", "The gap in r²SCAN+U may be too narrow, but a U on Mo or W can also open a gap in a crystal that is really a metal.", "r²SCAN+U can choose the wrong magnetic order, or give one to a crystal that really has none."], "caution": "Some of these results are doubtful; see the notes after them.", "values": {"sites": {"Hf": {"Vzz_1e21_V_per_m2": 9.49, "asymmetry": 0.41, "isotope": "177Hf", "quadrupole_coupling_size_MHz": 773, "highest_NQR_line_MHz": 163}, "Mo": {"Vzz_1e21_V_per_m2": -8.07, "asymmetry": 0.91, "isotope": "95Mo", "quadrupole_coupling_size_MHz": 4.29, "highest_NQR_line_MHz": 1.15}, "O1": {"Vzz_1e21_V_per_m2": -4.23, "asymmetry": 0.87, "Vzz_axis": "at 86° to its shortest bond (to Mo)", "isotope": "17O", "quadrupole_coupling_size_MHz": 2.62, "highest_NQR_line_MHz": 0.708}, "O2": {"Vzz_1e21_V_per_m2": 1.02, "asymmetry": 0.47, "Vzz_axis": "at 35° to its shortest bond (to Hf)", "isotope": "17O", "quadrupole_coupling_size_MHz": 0.632, "highest_NQR_line_MHz": 0.182}, "O3": {"Vzz_1e21_V_per_m2": -3.18, "asymmetry": 0.64, "Vzz_axis": "at 85° to its shortest bond (to Mo)", "isotope": "17O", "quadrupole_coupling_size_MHz": 1.97, "highest_NQR_line_MHz": 0.553}}}, "structure": {"cell": {"a": 3.314, "b": 4.043, "c": 7.915, "alpha": 75.58, "beta": 78.78, "gamma": 89.8}, "sites": [["Hf", "2i", 0.3222, 0.328, 0.3442], ["Mo", "1a", 0, 0, 0], ["O", "2i", 0.1175, 0.7941, 0.7888], ["O", "2i", 0.266, 0.7556, 0.4641], ["O", "2i", 0.4236, 0.7302, 0.1182]], "relaxed_in": "r²SCAN+U (U = 2.7 eV on Mo)", "starting_structure": "a calculated one from the Alexandria database"}, "ground_state": {"method": "r²SCAN+U", "program": "dft", "energy_above_hull_meV_per_atom": 76, "magnetic_order": "ferromagnetic", "kind_of_order_is_decided_in_this_method": false}, "notes_on_the_results": {"notes": ["By Löwdin's projections, O1's p orbital along the axis of Vzz holds 1.73 electrons, and the two across it 1.63 each on average; O2's p orbital along the axis of Vzz holds 1.66 electrons, and the two across it 1.68 each on average; O3's p orbital along the axis of Vzz holds 1.70 electrons, and the two across it 1.63 each on average. These counts move charge from anions to cations, so they compare only between sites with like neighbours, and to about 0.03 electron. In our tests an imbalance of under 0.2 electron followed the gradient poorly.", "Where the asymmetry is near 1, Vzz's sign and axis say little.", "The remaining notes are on the crystal's structure and ground state.", "The magnetic order is undecided, since the lowest states are too close to rank with confidence.", "The gap depends on the order: in r²SCAN+U and on the same k-points, another state, with opposed spins and no net moment, has a gap that is 0.16 eV wider.", "The electrons with a U may settle in several states, and this is the lowest that a search found in this cell.", "A U works against bonds between atoms of Mo or W, and favours moments in their place: in our tests with r²SCAN, it removed the pairs of MoO₂'s measured structure, and took the real La₂Mo₂O₇ from 9 to 67 meV per atom above the hull. Here such atoms have moments and lie near enough to bond, so those moments, the structure and any gap may be false, and the crystal may seem more stable than it is."]}, "run_times": {"this_property": ["r²SCAN+U single point with electric field gradients (9 atoms, 384 k-points, spin-polarised): 29 s on 16 vCPUs (AMD EPYC).", "r²SCAN+U single point (9 atoms, 384 k-points, spin-polarised): 34 s on 16 vCPUs (AMD EPYC).", "Together these used 17 vCPU-minutes."]}}